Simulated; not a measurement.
{"formula": "Pb2CuBr5", "space_group": "C2/c", "property": "relaxed structure and formation energy", "method": {"name": "r²SCAN+rVV10", "program": "dft"}, "notes": ["A learned potential took the relaxation's first steps, and DFT finished it. No distortion of lower symmetry was looked for, except any that an order of spins or orbitals brings, so the crystal may be unstable against one.", "The values with spin–orbit coupling rest on a further run, with no atom moved. All the others leave it out. In our tests on four compounds of Pb, formation energies lay 0.12 eV per atom below measured enthalpies on average without the coupling, and 0.03 below with it.", "The hull is built from a list of measured and predicted phases of these elements, in the same method. Most of those were relaxed by a learned potential and then loosely by DFT, which in a few left the potential's cell as it was.", "In our tests the cohesive energies of 22 transition metals missed by 0.4 eV per atom on average, and a compound carries its elements' errors in proportion.", "Without spin–orbit coupling, which lowers free atoms of Tl, Pb, Bi and Po, the cohesive energy is too high.", "A label such as Pb1 counts that element's sites, in the structure's order.", "The formation energy is relative to fcc Pb, fcc Cu and solid Br₂.", "Our list of phases has no other structure of this formula, so none was compared.", "r²SCAN binds monovalent Cu in halides too weakly against divalent Cu and the metal, by 0.3 to 0.5 eV for each Cu atom in our tests against measurement. So it makes the real CuCl, CuBr and CuI unstable, and halides with less Cu too stable.", "r²SCAN+rVV10 puts Cu's and Ag's filled d levels too high, so such a compound's gap is typically 1 to 2 eV too narrow, and can close.", "With spin–orbit coupling a gap in r²SCAN+rVV10 is usually too narrow, so it needn't be nearer the real one than the gap without."], "caution": "Some of these results are doubtful; see the notes after them.", "values": {"formation_energy_eV_per_atom": -0.756, "energy_above_hull_meV_per_atom": 123, "cohesive_energy_eV_per_atom": 2.97, "band_gap_eV": 1.2, "gap_is_direct": false, "least_direct_gap_eV": 1.23, "density_g_per_cm3": 4.98, "volume_Å3_per_atom": 36.56, "magnetic_order": "none", "formation_energy_with_spin_orbit_eV_per_atom": -0.69, "band_gap_with_spin_orbit_eV": 0.96, "least_direct_gap_with_spin_orbit_eV": 0.99, "dimensions_of_bonding": 3, "is_polar": false, "nearest_neighbours_Å": {"Cu–Br": 2.39, "Pb–Br": 2.98}, "neighbours": {"Pb1": "6 Br (2 at 2.99, 2 at 3.07 and 2 at 3.12 Å) [PbBr₆ octahedron, angles 74 to 106°]", "Pb2": "6 Br (2 at 2.98 and 4 at 3.04 Å) [PbBr₆ octahedron, angles 76 to 104°]", "Cu": "4 Br (2 at 2.39 and 2 at 2.46 Å) [CuBr₄ tetrahedron, angles 98 to 124°]", "Br1": "4 Pb (2 at 3.04 and 2 at 3.12 Å)", "Br2": "1 Cu at 2.46 Å and 2 Pb at 2.98 and 2.99 Å", "Br3": "1 Cu at 2.39 Å and 2 Pb at 3.04 and 3.07 Å"}, "shortest_distances_of_other_pairs_Å": {"Pb–Pb": 3.93}, "lowest_mixture_of_other_formulas": [{"formula": "PbBr2", "space_group": "Pnma", "share_of_atoms": 0.75, "formation_energy_eV_per_atom": -1.055, "structure_is_from": "the Materials Project"}, {"formula": "Cu3Br4", "space_group": "P-43m", "share_of_atoms": 0.219, "formation_energy_eV_per_atom": -0.405, "structure_is_from": "OQMD"}, {"formula": "Cu", "share_of_atoms": 0.031}], "energy_above_that_mixture_meV_per_atom": 123}, "structure": {"cell": {"a": 11.126, "b": 11.093, "c": 11.055, "beta": 120.97}, "sites": [["Pb", "4a", 0, 0, 0], ["Pb", "4c", 0.25, 0.25, 0], ["Cu", "4e", 0, 0.3803, 0.25], ["Br", "4e", 0, 0.8695, 0.25], ["Br", "8f", 0.0975, 0.2341, 0.1557], ["Br", "8f", 0.1981, 0.4818, 0.4379]], "relaxed_in": "r²SCAN+rVV10", "before_relaxation": {"source": "a calculated one from the Alexandria database", "space_group": "C2/c", "cell": {"a": 11.454, "b": 11.46, "c": 11.206, "beta": 120.62}, "sites": [["Pb", "4a", 0, 0, 0], ["Pb", "4c", 0.25, 0.25, 0], ["Cu", "4e", 0, 0.3778, 0.25], ["Br", "4e", 0, 0.8739, 0.25], ["Br", "8f", 0.053, 0.2504, 0.1066], ["Br", "8f", 0.198, 0.4965, 0.4038]]}}, "notes_on_the_results": {"notes": ["The crystal's relaxation moved far from the starting structure.", "Through its 6 Br, each Pb shares faces with 2 Pb, and corners with 4 Pb (Pb–Br–Pb 125 to 128°) and 4 Cu. Through its 4 Br, Cu shares corners with 8 Pb.", "No moments survive from a start with parallel spins.", "The band gap is indirect, from a point near k = (0.5, 0.39, −0.58) to Γ. The least direct gap lies at Γ. Here k is in the reciprocal axes of the conventional cell."], "on_the_method": {"known_error": "On compounds with a large volume per atom in our tests, it missed measured formation enthalpies by 0.06 eV per atom and volumes by 1.7% on average. Its competing phases and elements may have used any of our builds. Put on one zero, their energies agreed within 0.13 meV per atom in nine of ten, but about one magnetic run in fifty ended in another state."}}, "run_times": {"relaxation_and_ground_state": ["The learned potential PET-MAD, first guess at the structure, which DFT may not use (16 atoms): 10 s on 4 vCPUs (AMD EPYC).", "r²SCAN+rVV10 single point (16 atoms, 18 k-points, spin-polarised): 4 s on 16 vCPUs (AMD EPYC).", "r²SCAN+rVV10 single point (16 atoms, 12 k-points): 18 s on 4 vCPUs (Intel Xeon).", "r²SCAN+rVV10 relaxation, 2 runs (16 atoms): 15 s (64 k-points, 2 steps) and 21 s (18 k-points, 9 steps) on 16 vCPUs (Intel Xeon).", "r²SCAN+rVV10 single point with band energies, 2 runs (16 atoms, 18 k-points): 12 s (bands at 47 k-points) and 16 s (bands at 40 k-points) on 16 vCPUs (Intel Xeon).", "r²SCAN+rVV10+SOC single point with band energies, 2 runs (16 atoms, 12 k-points): 15 s (bands at 12 k-points) and 19 s (with a search for the band edges over many further k-points) on 16 vCPUs (Intel Xeon).", "Together these used 29 vCPU-minutes."]}}